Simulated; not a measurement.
{"formula": "LaTiO2N", "space_group": "I2_12_12_1", "property": "infrared spectrum", "method": {"name": "r²SCAN, from the harmonic vibrations at Γ and the Born charges", "program": "dft", "known_error": "In our tests of r²SCAN on 200 measured infrared and Raman lines of 41 crystals, half of the frequencies were within 1.6% and nine in ten within 7%, soft ones worst, but no intensity was compared with a measurement."}, "notes": ["By symmetry, the optical modes are 5A, seen in Raman spectra alone; and 7B1 + 7B2 + 8B3, seen in both Raman and infrared spectra.", "Only a few kinds of bond are examined in naming a mode's motion, so it may also stretch others.", "The lines are at their harmonic, transverse frequencies, and a negative one is imaginary. Stability away from Γ wasn't calculated. Intensities are areas, averaged over directions and for a mole of the formula as it's written. A relative one has the largest as 100, and is null where symmetry forbids the line. Brackets give the direction of the field that is absorbed. Only the main shares of the kinetic energy are given.", "The remaining notes are on the crystal's structure and ground state.", "The gap in r²SCAN is typically 20 to 30% too narrow, by our tests."], "caution": "Some of these results are doubtful; see the notes after them.", "structure": {"cell": {"a": 5.614, "b": 5.629, "c": 7.778}, "sites": [["La", "4b", 0.25, 0.0072, 0], ["Ti", "4a", 0.7302, 0, 0.25], ["O", "4b", 0.25, 0.5727, 0], ["O", "4c", 0, 0.25, 0.2062], ["N", "4c", 0, 0.25, 0.7849]], "relaxed_in": "r²SCAN", "starting_structure": "a calculated one from the Materials Project"}, "values": {"infrared_active_lines": 22, "strongest_line_cm-1": null, "as_calculated_for_the_unstable_structure": {"strongest_line_cm-1": null, "its_intensity_km_per_mol": null, "total_intensity_km_per_mol": 12327, "highest_polar_longitudinal_frequency_cm-1": 888, "lines": [{"frequency_cm-1": -65, "symmetry": "B2 (∥ b)", "relative_intensity": 100, "raman_active": true, "kinetic_energy": "Ti 50%, O 44%", "motion": "stretches Ti–O"}, {"frequency_cm-1": 67, "symmetry": "B1 (∥ c)", "relative_intensity": 0, "raman_active": true, "kinetic_energy": "O 71%"}, {"frequency_cm-1": 115, "symmetry": "B2 (∥ b)", "relative_intensity": 8, "raman_active": true, "kinetic_energy": "N 48%, O 47%"}, {"frequency_cm-1": 119, "symmetry": "B3 (∥ a)", "relative_intensity": 16, "raman_active": true, "kinetic_energy": "La 53%, O 37%"}, {"frequency_cm-1": 125, "symmetry": "B1 (∥ c)", "relative_intensity": 8, "raman_active": true, "kinetic_energy": "La 67%, O 29%"}, {"frequency_cm-1": 136, "symmetry": "B3 (∥ a)", "relative_intensity": 10, "raman_active": true, "kinetic_energy": "La 76%, O 22%"}, {"frequency_cm-1": 145, "symmetry": "B1 (∥ c)", "relative_intensity": 23, "raman_active": true, "kinetic_energy": "La 52%, N 25%, O 20%"}, {"frequency_cm-1": 147, "symmetry": "A", "relative_intensity": null, "raman_active": true, "kinetic_energy": "La 98%"}, {"frequency_cm-1": 192, "symmetry": "B2 (∥ b)", "relative_intensity": 13, "raman_active": true, "kinetic_energy": "La 39%, Ti 25%, O 21%"}, {"frequency_cm-1": 229, "symmetry": "B3 (∥ a)", "relative_intensity": 13, "raman_active": true, "kinetic_energy": "Ti 50%, O 36%"}, {"frequency_cm-1": 229, "symmetry": "B1 (∥ c)", "relative_intensity": 38, "raman_active": true, "kinetic_energy": "Ti 74%, O 15%", "motion": "stretches Ti–O"}, {"frequency_cm-1": 257, "symmetry": "A", "relative_intensity": null, "raman_active": true, "kinetic_energy": "O 91%"}, {"frequency_cm-1": 270, "symmetry": "B3 (∥ a)", "relative_intensity": 36, "raman_active": true, "kinetic_energy": "O 59%, Ti 21%, N 20%"}, {"frequency_cm-1": 286, "symmetry": "A", "relative_intensity": null, "raman_active": true, "kinetic_energy": "N 56%, O 44%"}, {"frequency_cm-1": 364, "symmetry": "B2 (∥ b)", "relative_intensity": 0, "raman_active": true, "kinetic_energy": "O 74%, N 21%"}, {"frequency_cm-1": 392, "symmetry": "B2 (∥ b)", "relative_intensity": 0, "raman_active": true, "kinetic_energy": "Ti 94%"}, {"frequency_cm-1": 395, "symmetry": "B1 (∥ c)", "relative_intensity": 0, "raman_active": true, "kinetic_energy": "Ti 65%, O 30%"}, {"frequency_cm-1": 402, "symmetry": "A", "relative_intensity": null, "raman_active": true, "kinetic_energy": "Ti 98%"}, {"frequency_cm-1": 432, "symmetry": "B1 (∥ c)", "relative_intensity": 5, "raman_active": true, "kinetic_energy": "O 46%, Ti 34%, N 19%"}, {"frequency_cm-1": 445, "symmetry": "B3 (∥ a)", "relative_intensity": 2, "raman_active": true, "kinetic_energy": "O 85%", "motion": "stretches Ti–O"}, {"frequency_cm-1": 462, "symmetry": "B2 (∥ b)", "relative_intensity": 8, "raman_active": true, "kinetic_energy": "O 79%, N 20%", "motion": "stretches Ti–O"}, {"frequency_cm-1": 468, "symmetry": "A", "relative_intensity": null, "raman_active": true, "kinetic_energy": "O 61%, N 37%"}, {"frequency_cm-1": 496, "symmetry": "B3 (∥ a)", "relative_intensity": 1, "raman_active": true, "kinetic_energy": "O 59%, N 39%", "motion": "stretches Ti–O"}, {"frequency_cm-1": 535, "symmetry": "B3 (∥ a)", "relative_intensity": 8, "raman_active": true, "kinetic_energy": "O 61%, N 39%", "motion": "stretches Ti–O"}, {"frequency_cm-1": 538, "symmetry": "B1 (∥ c)", "relative_intensity": 6, "raman_active": true, "kinetic_energy": "O 75%, N 25%", "motion": "stretches Ti–O"}, {"frequency_cm-1": 580, "symmetry": "B2 (∥ b)", "relative_intensity": 25, "raman_active": true, "kinetic_energy": "N 82%, O 18%", "motion": "stretches Ti–N"}, {"frequency_cm-1": 859, "symmetry": "B3 (∥ a)", "relative_intensity": 6, "raman_active": true, "kinetic_energy": "N 72%, O 27%", "motion": "stretches Ti–N"}]}}, "ground_state": {"method": "r²SCAN", "program": "dft", "energy_above_hull_meV_per_atom": 0, "magnetic_order": "none"}, "notes_on_the_results": {"notes": ["The mode at 65i cm⁻¹ would give the strongest line if its frequency were real. No line or strength counts as a value, since the structure is unstable.", "The Born charges, as means over directions and each element's atoms, are 4.25 for La, 6.58 for Ti, −3.25 for O and −4.34 for N. A line's dipole needn't follow from the mean Born charges, since their principal values run from 5.52 to 8.17 for Ti, from −4.81 to −2.07 for O and from −7.37 to −2.80 for N.", "An imaginary frequency means that in r²SCAN the crystal would distort along that vibration. Moving the atoms along the vibration at 65i cm⁻¹ would lower the space group to C2."]}, "run_times": {"this_property": ["r²SCAN DFPT Γ-point phonons, permittivity and Born charges with their ground state (10 atoms, 5×5×5 k-mesh, further k-points of its own for the field's response): 3.3 min on 4 vCPUs (Intel Xeon 6975P-C)."]}}